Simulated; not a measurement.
{"formula": "AuSeBr", "space_group": "Pnma", "property": "Mössbauer parameters", "of": {"nucleus": "197Au"}, "method": {"name": "r²SCAN+rVV10", "program": "dft", "known_error": "Those of linear gold(I) were 11 to 38% too small, and those of square-planar gold(III) up to 1.9 mm/s off, most of all where the measured one is near zero."}, "notes": ["Spin–orbit coupling is left out, which can move the gradients at and beside Au. In our tests it moved some heavy elements' by next to nothing, and Bi's in Bi₂Se₃ by over half."], "caution": "The crystal's structure or ground state is in some doubt; see the notes after the results.", "structure": {"cell": {"a": 6.8, "b": 12.202, "c": 7.477}, "sites": [["Au", "4c", 0.0855, 0.25, 0.1415], ["Au", "4c", 0.3328, 0.25, 0.7496], ["Se", "8d", 0.0825, 0.1236, 0.8842], ["Br", "8d", 0.0859, 0.1034, 0.3726]], "relaxed_in": "r²SCAN+rVV10", "starting_structure": "a measured one from the Crystallography Open Database"}, "values": {"sites": {"Au1": {"isomer_shift_mm_per_s": null, "quadrupole_splitting_mm_per_s": 1.62, "Vzz_1e21_V_per_m2": 15.0, "asymmetry": 0.36, "Vzz_axis": "along a"}, "Au2": {"isomer_shift_mm_per_s": null, "quadrupole_splitting_mm_per_s": 1.97, "Vzz_1e21_V_per_m2": 17.7, "asymmetry": 0.56, "Vzz_axis": "at 89° to its shortest bond (to Se)"}}}, "ground_state": {"method": "r²SCAN+rVV10", "program": "dft", "energy_above_hull_meV_per_atom": 0, "magnetic_order": "none"}, "notes_on_the_results": {"notes": ["The parameters are for atoms at rest. Velocities are for the γ ray of 77.3 keV. The splitting has the sign of eQVzz, for the ground level's tabulated quadrupole moment Q of +547 mb (Stone, IAEA, INDC(NDS)-0833, 2021). A site's number counts its element's sites in the structure's order.", "At Au1 the isomer shift comes out as +1.28 mm/s.", "At Au2 the isomer shift comes out as +1.78 mm/s.", "By Löwdin's projections in the DFT code, Au1's d orbitals hold 9.43 electrons, and dxy + dx²−y² − (dxz + dyz)/2 − dz² is −0.42, with z along the axis of Vzz; Au2's d orbitals hold 9.46 electrons, and dxy + dx²−y² − (dxz + dyz)/2 − dz² is −0.39, with z along the axis of Vzz. These counts move charge from anions to cations, so they compare only between sites with like neighbours, and to about 0.03 electron. A positive imbalance makes Vzz more positive, but uneven p orbitals, which aren't counted, often outweigh it.", "The isomer shift is against a source in Pt, from the density at the nucleus by a straight line that is fitted to the measured shifts of 12 sites. It misses those by nearly a fifth of their range, so the shift isn't given as a value.", "The remaining notes are on the crystal's structure and ground state.", "In our tests on compounds of Rh, Ir, Pd, Pt or Au with oxygen or a halogen, so narrow a gap in r²SCAN+rVV10 was typically 45 to 65% narrower than HSE06's, which may itself be too wide."]}, "run_times": {"this_property": ["r²SCAN+rVV10 single point with electric field gradients (24 atoms, 72 k-points): 63 s on 4 vCPUs (Intel Xeon).", "r²SCAN+rVV10 single point (24 atoms, 72 k-points): 27 s on 16 vCPUs (AMD EPYC).", "Together these used 11 vCPU-minutes."]}}